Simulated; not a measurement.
{"formula": "LiBaPaTe3", "space_group": "P2_1/m", "property": "band gap", "method": {"name": "HSE06, without phonons or spin–orbit coupling", "program": "dft", "known_error": "In our tests HSE06 left no gap in two magnets that are measured to have one of about 1 eV or more."}, "notes": ["The calculation keeps the crystal's symmetry, so it could miss a gap that needs orbitals or charges to order, or atoms to pair.", "The remaining notes are on the crystal's structure and ground state.", "Few compounds of Pa have been made, so a missing competing phase is likelier than usual.", "A partly filled 5f shell has several states in r²SCAN, and a calculation can end in one that is up to 0.1 eV per atom above the lowest, with another gap and another ranking of the magnetic orders. In our tests, r²SCAN's volumes for metals with moments on uranium, plutonium or americium ran from 6% too small to 15% too large.", "The ground state's moments on protactinium are the spins alone, without the orbital moments that spin–orbit coupling brings. The real moments on protactinium, and their order, may be quite different, and in many such metals they vanish.", "DFT can miss strong correlation in the 5f bands of protactinium, so the real states at the Fermi level may be quite different.", "r²SCAN+rVV10 can give a metal moments that are too large, or that the real one lacks, and can choose the wrong order."], "caution": "Some of these results are doubtful; see the notes after them.", "structure": {"cell": {"a": 9.46, "b": 4.454, "c": 9.931, "beta": 107.38}, "sites": [["Li", "2e", 0.0855, 0.25, 0.0952], ["Ba", "2e", 0.1848, 0.25, 0.7488], ["Pa", "2e", 0.6477, 0.25, 0.635], ["Te", "2e", 0.1178, 0.25, 0.3773], ["Te", "2e", 0.5582, 0.25, 0.3067], ["Te", "2e", 0.7814, 0.25, 0.9678]], "relaxed_in": "r²SCAN+rVV10", "starting_structure": "a calculated one from the Alexandria database"}, "values": {"band_gap_eV": 0.0}, "ground_state": {"method": "r²SCAN+rVV10", "program": "dft", "energy_above_hull_meV_per_atom": 31, "band_gap_eV": 0.0, "band_gap_with_spin_orbit_eV": 0.0, "magnetic_order": "ferromagnetic", "kind_of_order_is_decided_in_this_method": false}, "notes_on_the_results": {"notes": ["The valence and conduction bands overlap, by at least 0.22 eV.", "It isn't counted as a half-metal in HSE06: the minority spin has a gap of 1.44 eV, but the Fermi level lies at or beyond its upper edge.", "HSE06's state is the lower of two that were found with the d or f orbitals filled differently, by 5 meV per atom.", "The remaining notes are on the crystal's structure and ground state.", "The magnetic order is undecided, since the lowest states are too close to rank with confidence.", "Spin–orbit coupling takes the ground state's density of states at the Fermi level from 0.09 to 0.11 per eV per atom."]}, "run_times": {"this_property": ["HSE06 single point with band energies, 2 runs (12 atoms, 48 k-points, bands at 4 k-points, spin-polarised): 9.2 to 23 min each on 32 vCPUs (Intel Xeon).", "PBEsol+U single point, 2 runs (12 atoms, 8 k-points, spin-polarised): 41 s to 5.4 min each on 4 vCPUs (Intel Xeon).", "PBEsol+U search for the lowest filling of the orbitals (12 atoms, 8 k-points, spin-polarised, light settings): 8.1 min on 4 vCPUs (Intel Xeon).", "Together these used 18 vCPU-hours."]}}